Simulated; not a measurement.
{"formula": "BaGe2As2", "space_group": "P4_2mc", "property": "point defect", "of": {"defect": "Si on As's site"}, "method": {"name": "HSE06 supercell at one k-point, with the atoms held where r²SCAN+rVV10 left them after a search in PBEsol, and corrected for its size", "program": "VASP 6.6.1, with our DFT code for the band gap and the permittivities, and pydefect 0.10.1 for the correction", "known_error": "Only two deep acceptors' levels were checked, which were 0.06 and 0.13 eV deeper than measured."}, "notes": ["Charges from +1 to −3 were calculated, in a supercell of 60 atoms whose images lie 11.1 Å apart. There, at one mean-value k-point, away from Γ, VASP relaxed twelve defect structures with PBEsol, and then, with r²SCAN+rVV10, the best at each charge that the defect held. A relaxation stops, often at its first step in the second functional, once it is predicted to gain under 4 meV more in the first or 8 meV in the second, and that gain is counted. One that runs out of steps may have up to 50 meV left. The size correction (after Kumagai and Oba) uses a static permittivity of 17 to 21 by axis.", "Only the nearest neighbours are listed, so longer bonds may be left out."], "caution": "The crystal's structure or ground state is in some doubt; see the notes after the results.", "values": {"host_band_gap_eV": 0.7, "stable_charges": [0, -1], "transition_levels": [{"charges": "0/-1", "above_valence_band_eV": 0.17, "below_conduction_band_eV": 0.53}]}, "structure": {"cell": {"a": 7.815, "c": 8.663}, "sites": [["Ba", "2a", 0, 0, 0], ["Ba", "2c", 0, 0.5, 0.023], ["Ge", "4e", 0.1633, 0.5, 0.6076], ["Ge", "4e", 0.3346, 0.5, 0.3673], ["As", "8f", 0.2307, 0.2457, 0.7555]], "relaxed_in": "r²SCAN+rVV10", "starting_structure": "a measured one from the Crystallography Open Database"}, "ground_state": {"method": "r²SCAN+rVV10", "program": "our DFT code", "energy_above_hull_meV_per_atom": 0, "magnetic_order": "none"}, "notes_on_the_results": {"notes": ["VASP then ran HSE06 on two of the defect's structures and on the perfect cell, with the atoms held. Those are the states that were stable in r²SCAN or might become so, and the hybrid hasn't tested any other charge. The valence-band top is the perfect cell's highest level, moved by r²SCAN's step from its k-point to the true top, and the gap of 0.7 eV is HSE06's by our DFT code.", "As the Fermi level rises through the gap, the defect's charge goes from 0 to −1. (0/−1) lies 0.17 eV above the valence-band top and 0.53 eV below the conduction-band bottom. No positive state was found to be stable in the gap.", "Counting from the valence-band top, the study from r²SCAN+rVV10's energies, in the same gap, has (0/−1) at 0.11 eV.", "At a charge of −1, it has 2 Ge at 2.36 Å, where As had 2 Ge at 2.42 Å. At a charge of 0, with one unpaired electron and 45% of the atoms' spin on one Si, it has 2 Ge at 2.39 Å, where As had 2 Ge at 2.42 Å.", "The remaining notes are on the crystal's structure and ground state.", "In r²SCAN+rVV10, a gap as narrow as this crystal's is often half the real one, or less."]}, "run_times": {"this_property": ["Our DFT code, r²SCAN single point, 2 runs (20 atoms): 18 s (3×3×3 k-mesh) and 43 s (5×5×5 k-mesh) on 4 vCPUs (AMD EPYC).", "Our DFT code, r²SCAN single point with band energies, 2 runs (20 atoms, 48 k-points): 18 s (bands at 16 k-points) and 30 s (bands at 46 k-points) on 16 vCPUs (AMD EPYC).", "Our DFT code, r²SCAN single point with band energies (20 atoms, 32 k-points, bands at 4 k-points): 26 s on 4 vCPUs (AMD EPYC).", "Our DFT code, HSE06 single point with band energies (20 atoms, 32 k-points, bands at 1 k-point): 2.2 min on 32 vCPUs (AMD EPYC).", "Our DFT code, r²SCAN DFPT Γ-point phonons, permittivity and Born charges with their ground state (20 atoms, 5×5×5 k-mesh, further k-points of its own for the field's response): 7.5 min on 16 vCPUs (AMD EPYC).", "pydefect, finite-size charge corrections, 13 runs: 2 to 3 s each on 4 vCPUs, summing to 33 s.", "Its runs, timed or not, include those on the perfect crystal, and the semilocal search for the defect's structures."]}}